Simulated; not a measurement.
{"series": "Core levels after a step on bare Rh(111): CoCp(CO)₂ loses one CO after another, the first as it arrives from the gas", "what_changes": "the number of ligands already lost", "about": "These values are gathered from the members' own records, and the series may have further members that aren't given here. A pair of members is compared in the methods that have both. The methods disagree on it if two put it in opposite orders, each by more than any stated margin, and it's otherwise too close to tell if one is within that margin. Signs are counted likewise. A percentage is null where the mean size is within the margin. Agreement between methods doesn't show that they're right.", "quantities": [{"quantity": "O 1s binding energy from the Fermi level, in eV", "methods_and_checks": ["Plane-wave PAW DFT in VASP 6.6.1, as the difference of total energies with and without a core hole, corrected on a surface for the hole's periodic images. Each functional takes the same structure, which r²SCAN+rVV10 in our DFT code relaxed, mostly from a learned potential's proposal. Each element's binding energies are tied to one measured line, so the functionals' agreement on their size shows little, and it's their changes between members that test them. The runs have a frozen core, and on our test molecules r²SCAN's 2p shifts of Al, Si, P and S were on average 6 to 7% larger than all-electron PySCF's, by up to 0.6 eV, and some metals' were off by as large a share or more. A small shift whose initial- and final-state parts nearly cancel can be off by a larger one. A member with unlike atoms of an element gives the sort that its note names. Unless the quantity names an element, that atom can be of another element from one member to the next, as the one that binds comes first. Outside metals each face has its own zero, its vacuum level, so a change of binding energy between faces includes that of their potentials, and spectra wouldn't show it as it stands. Members can differ in their site and coverage, and their own records have the known errors."], "members": [{"member": "0", "note": "1s of O in C6H5CoO, bonded to C, and to Rh of the surface; its sort is unchecked against measurements", "r²SCAN": 530.73, "RPBE": 530.74, "PBEsol": 530.86}, {"member": "1", "note": "1s of O in CO, bonded to C; its own record has a doubt; its sort is unchecked against measurements", "r²SCAN": 530.4, "RPBE": 530.42, "PBEsol": 530.5}], "agreement": {"margin": 0.1, "all methods": {"on_each_member's_sign": {"agree": 2, "disagree": 0}, "on_each_pair's_order": {"agree": 1, "disagree": 0}}, "RPBE against r²SCAN": {"on_each_member's_sign": {"agree": 2, "disagree": 0}, "on_each_pair's_order": {"agree": 1, "disagree": 0}, "mean_difference": 0.015, "mean_absolute_difference_as_percent_of_the_mean_size": 0.0, "mean_absolute_difference_in_changes_between_members_as_percent_of_their_mean_size": 3.0}, "PBEsol against r²SCAN": {"on_each_member's_sign": {"agree": 2, "disagree": 0}, "on_each_pair's_order": {"agree": 1, "disagree": 0}, "mean_difference": 0.115, "mean_absolute_difference_as_percent_of_the_mean_size": 0.0, "mean_absolute_difference_in_changes_between_members_as_percent_of_their_mean_size": 9.1}}}, {"quantity": "C 1s binding energy from the Fermi level, in eV", "methods_and_checks": ["Plane-wave PAW DFT in VASP 6.6.1, as the difference of total energies with and without a core hole, corrected on a surface for the hole's periodic images. Each functional takes the same structure, which r²SCAN+rVV10 in our DFT code relaxed, mostly from a learned potential's proposal. Each element's binding energies are tied to one measured line, so the functionals' agreement on their size shows little, and it's their changes between members that test them. The runs have a frozen core, and on our test molecules r²SCAN's 2p shifts of Al, Si, P and S were on average 6 to 7% larger than all-electron PySCF's, by up to 0.6 eV, and some metals' were off by as large a share or more. A small shift whose initial- and final-state parts nearly cancel can be off by a larger one. A member with unlike atoms of an element gives the sort that its note names. Unless the quantity names an element, that atom can be of another element from one member to the next, as the one that binds comes first. Outside metals each face has its own zero, its vacuum level, so a change of binding energy between faces includes that of their potentials, and spectra wouldn't show it as it stands. Members can differ in their site and coverage, and their own records have the known errors."], "members": [{"member": "0", "note": "1s of C in CO, bonded to O, and to 3 Rh of the surface; its sort is unchecked against measurements", "r²SCAN": 285.27, "RPBE": 285.24, "PBEsol": 285.43}, {"member": "1", "note": "1s of C in CO, bonded to O, and to 3 Rh of the surface; its own record has a doubt; its sort is unchecked against measurements", "r²SCAN": 285.26, "RPBE": 285.23, "PBEsol": 285.42}], "agreement": {"margin": 0.1, "all methods": {"on_each_member's_sign": {"agree": 2, "disagree": 0}, "on_each_pair's_order": {"agree": 0, "disagree": 0, "too_close_to_tell": 1}}, "RPBE against r²SCAN": {"on_each_member's_sign": {"agree": 2, "disagree": 0}, "on_each_pair's_order": {"agree": 0, "disagree": 0, "too_close_to_tell": 1}, "mean_difference": -0.03, "mean_absolute_difference_as_percent_of_the_mean_size": 0.0, "mean_absolute_difference_in_changes_between_members_as_percent_of_their_mean_size": null}, "PBEsol against r²SCAN": {"on_each_member's_sign": {"agree": 2, "disagree": 0}, "on_each_pair's_order": {"agree": 0, "disagree": 0, "too_close_to_tell": 1}, "mean_difference": 0.16, "mean_absolute_difference_as_percent_of_the_mean_size": 0.1, "mean_absolute_difference_in_changes_between_members_as_percent_of_their_mean_size": null}}}, {"quantity": "shift from the substrate's own line, of a surface atom that the species has changed, in eV", "methods_and_checks": ["Plane-wave PAW DFT in VASP 6.6.1, as the difference of total energies with and without a core hole, corrected on a surface for the hole's periodic images. Each functional takes the same structure, which r²SCAN+rVV10 in our DFT code relaxed, mostly from a learned potential's proposal. Each element's binding energies are tied to one measured line, so the functionals' agreement on their size shows little, and it's their changes between members that test them. The runs have a frozen core, and on our test molecules r²SCAN's 2p shifts of Al, Si, P and S were on average 6 to 7% larger than all-electron PySCF's, by up to 0.6 eV, and some metals' were off by as large a share or more. A small shift whose initial- and final-state parts nearly cancel can be off by a larger one. A member with unlike atoms of an element gives the sort that its note names. Unless the quantity names an element, that atom can be of another element from one member to the next, as the one that binds comes first. Outside metals each face has its own zero, its vacuum level, so a change of binding energy between faces includes that of their potentials, and spectra wouldn't show it as it stands. Members can differ in their site and coverage, and their own records have the known errors."], "members": [{"member": "0", "note": "3d5/2 of surface Rh bonded to 9 Rh, and to C of the species; its sort is unchecked against measurements", "r²SCAN": -0.31, "RPBE": -0.31, "PBEsol": -0.32}, {"member": "1", "note": "3d5/2 of surface Rh bonded to 9 Rh, and to C of the species; its own record has a doubt; its sort is unchecked against measurements", "r²SCAN": -0.31, "RPBE": -0.32, "PBEsol": -0.32}], "agreement": {"margin": 0.1, "all methods": {"on_each_member's_sign": {"agree": 2, "disagree": 0}, "on_each_pair's_order": {"agree": 0, "disagree": 0, "too_close_to_tell": 1}}, "RPBE against r²SCAN": {"on_each_member's_sign": {"agree": 2, "disagree": 0}, "on_each_pair's_order": {"agree": 0, "disagree": 0, "too_close_to_tell": 1}, "mean_difference": -0.005, "mean_absolute_difference_as_percent_of_the_mean_size": 1.6, "mean_absolute_difference_in_changes_between_members_as_percent_of_their_mean_size": null}, "PBEsol against r²SCAN": {"on_each_member's_sign": {"agree": 2, "disagree": 0}, "on_each_pair's_order": {"agree": 0, "disagree": 0, "too_close_to_tell": 1}, "mean_difference": -0.01, "mean_absolute_difference_as_percent_of_the_mean_size": 3.2, "mean_absolute_difference_in_changes_between_members_as_percent_of_their_mean_size": null}}}]}